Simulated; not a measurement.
{"formula": "CuMg3O4", "space_group": "Cmmm", "property": "electronic permittivity and Born charges", "method": {"name": "HSE06 perturbation theory, with the ions held, on the structure from r²SCAN, in its magnetic order", "program": "dft", "known_error": "In our tests of HSE06 on 15 magnetic insulators, beside four in which it gave no value or didn't finish, the electronic permittivity was typically 6% from the measured one, and no crystal's mean error was much over 10%, except in two compounds of Eu, whose values were 20 and 51% too high."}, "notes": ["The indices and the reflectance, at normal incidence, hold well below the gap and above the vibrations, and the polarisability is by Clausius and Mossotti's relation. A single permittivity is a mean over directions, and the single index and the reflectance follow from the mean electronic permittivity. The principal indices are listed lowest first, and the birefringence is their spread.", "Tensors have x along a and y in the plane of a and b, and a Born tensor is that of the atom at its site's listed position, with a row for each direction of the field. An element's sites are numbered in the structure's order.", "The structure's stability wasn't tested in HSE06.", "The remaining notes are on the crystal's structure and ground state.", "r²SCAN can choose the wrong magnetic order, or give one to a crystal that really has none."], "caution": "Some of these results are doubtful; see the notes after them.", "structure": {"cell": {"a": 6.068, "b": 8.168, "c": 3.023}, "sites": [["Cu", "2a", 0, 0, 0], ["Mg", "2b", 0.5, 0, 0], ["Mg", "4f", 0.25, 0.25, 0.5], ["O", "4h", 0.267, 0, 0.5], ["O", "4i", 0, 0.2416, 0]], "relaxed_in": "r²SCAN", "starting_structure": "a calculated one from the Alexandria database"}, "values": {"electronic_permittivity": 3.51, "refractive_index": 1.87, "principal_refractive_indices": [1.858, 1.862, 1.901], "birefringence": 0.043, "reflectance_below_the_gap": 0.092, "electronic_polarisability_Å3_per_formula_unit": 8.15, "electronic_permittivity_tensor": [[3.47, 0, 0], [0, 3.61, 0], [0, 0, 3.45]], "born_charges_e": [{"site": "Cu", "mean": 1.95, "tensor": [[1.81, 0, 0], [0, 2.01, 0], [0, 0, 2.04]]}, {"site": "Mg1", "mean": 2.22, "tensor": [[2.28, 0, 0], [0, 2.34, 0], [0, 0, 2.04]]}, {"site": "Mg2", "mean": 2.02, "tensor": [[2.02, 0.24, 0], [0.37, 2.03, 0], [0, 0, 2.02]]}, {"site": "O1", "mean": -2.11, "tensor": [[-2.23, 0, 0], [0, -1.85, 0], [0, 0, -2.23]]}, {"site": "O2", "mean": -2.0, "tensor": [[-1.83, 0, 0], [0, -2.35, 0], [0, 0, -1.83]]}]}, "ground_state": {"method": "r²SCAN", "program": "dft", "energy_above_hull_meV_per_atom": 64, "magnetic_order": "antiferromagnetic"}, "notes_on_the_results": {"notes": ["Where the gap without exact exchange is narrow or closed, as it is here, HSE06's electronic permittivity can be far off.", "The remaining notes are on the crystal's structure and ground state.", "Another structure of this formula, one from the Materials Project in space group Pm-3m, lies 33 meV per atom below the crystal.", "Without a U, the gap in r²SCAN of a compound with moments on an open d shell can be several times too narrow."]}, "run_times": {"this_property": ["HSE06 single point (16 atoms, 60 k-points, spin-polarised): 24 s on 16 vCPUs (Intel Xeon).", "HSE06 DFPT permittivity and Born charges with their ground state (16 atoms, 60 k-points, further k-points of its own for the field's response, spin-polarised): 1.9 min on 32 vCPUs (AMD EPYC).", "Together these used 66 vCPU-minutes."]}}